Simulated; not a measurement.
{"formula": "SrZnBi2", "space_group": "Pnma", "property": "orbital make-up of the electronic states", "method": {"name": "r²SCAN+rVV10, with Löwdin's projections of the states", "program": "our DFT code", "known_error": "In our tests on 61 crystals, our DFT code and VASP agreed within 0.05 eV on a centre and 1 point on a share nine times in ten, but another choice of orbitals often changes a share by 10 to 60% of itself, and typically moves a centre by 0.1 eV, or by 0.3 for an early metal's d and 0.7 for a metal's p."}, "notes": ["Our DFT code projects the states on free atoms' orbitals, made orthogonal by Löwdin's method, and our own script averages over energy, so counts and shares are approximate.", "A shell's centre is the mean energy of the middle 80% of its filled states, over all its element's atoms, and its marks are the means around their 10% and 90% points. Its count includes its share of the bonds, so a formally empty shell has one too.", "In our tests against measurement (in arXiv:1505.05245 and arXiv:2007.11150), r²SCAN put the d states of Zn and Cd 1.6 to 3.2 eV too high.", "Energies are from the Fermi level, and states are counted down to −17 eV. A shell may have gaps between its marks, so its centre is a mean and needn't be a level. Weight in a distant band can pull a mark far out, and the centre too.", "Densities of states are of both spins, and are converged to about 5%, except beside narrow peaks and in dips. Those at the Fermi level are averaged over about 0.1 eV, so beside a steep edge they take in its tail.", "The rest of the states lies in shells that aren't named, such as most elements' outer s, or in no orbital, as between the atoms. Most metals' empty p shells aren't projected on, so their neighbours' counts and shares take in part of that weight.", "The empty d shell of Sr is projected on for the shares, and not for the counts.", "The d shell of Sr is wide enough to take in part of the neighbours' states, so its weight at the Fermi level can be too high.", "These states are calculated without spin–orbit coupling, which would split Bi 6p."], "values": {"filled_shells": {"Zn 3d": {"electrons_per_atom": 10.0, "centre_eV": -7.81, "lower_mark_eV": -8.0, "upper_mark_eV": -7.7}, "Bi 6s": {"electrons_per_atom": 1.8, "centre_eV": -10.99, "lower_mark_eV": -12.1, "upper_mark_eV": -7.2}, "Bi 6p": {"electrons_per_atom": 4.1, "centre_eV": -2.46, "lower_mark_eV": -5.3, "upper_mark_eV": -0.8}}, "states_at_the_fermi_level_per_eV_per_atom": 0.096, "mean_states_per_eV_per_atom_in_ranges_from_the_fermi_level": {"−1.5 to 0 eV": 0.47, "−0.3 to 0 eV": 0.15, "0 to 0.3 eV": 0.12, "0 to 1.5 eV": 0.25}, "shares_at_the_fermi_level_percent": {"Bi 6p": 52, "Sr 4d": 31, "Bi 6s": 2, "the rest": 15}, "states_at_the_fermi_level_per_eV_per_atom_of_its_element": {"Sr 4d": 0.12, "Zn 3d": 0.001, "Bi 6s": 0.003, "Bi 6p": 0.1}}, "structure": {"cell": {"a": 22.595, "b": 4.551, "c": 4.569}, "sites": [["Sr", "4c", 0.1199, 0.25, 0.2364], ["Zn", "4c", 0.2497, 0.25, 0.7348], ["Bi", "4c", 0.0011, 0.25, 0.7269], ["Bi", "4c", 0.326, 0.25, 0.2359]], "relaxed_in": "r²SCAN+rVV10", "starting_structure": "a guess, made by putting other elements into another crystal's structure, and relaxing or resizing it with learned potentials"}, "ground_state": {"method": "r²SCAN+rVV10", "program": "our DFT code", "energy_above_hull_meV_per_atom": 19, "magnetic_order": "none"}, "notes_on_the_results": {"notes": ["Within 1.5 eV of the Fermi level the density of states, per eV and atom and averaged over about 0.1 eV, is highest (0.83) at −1.45 eV. Within 1.5 eV of the Fermi level it is lowest (0.073) at +0.05 eV.", "The remaining notes are on the crystal's structure and ground state.", "Spin–orbit coupling takes the ground state's density of states at the Fermi level from 0.10 to 0.13 per eV per atom."]}, "run_times": {"this_property": ["Our DFT code, r²SCAN+rVV10 single point with density of states, 2 runs (16 atoms, 192 k-points, 675-point k-mesh for the density of states): 46 s to 2.0 min each on 16 vCPUs.", "Of these, the runs added for the analysis of the shells (methods run: r²SCAN+rVV10) used 32 vCPU-minutes.", "Of these, the runs added for the analysis of the Fermi level (methods run: r²SCAN+rVV10) used 12 vCPU-minutes.", "A calculation may also rest on runs that weren't added for it."]}}